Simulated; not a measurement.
{"formula": "CaAgIn3", "space_group": "P2_1/m", "property": "Bader charges", "method": {"name": "r²SCAN, with Bader's analysis of the density", "program": "our DFT code", "known_error": "In our tests on over 100 crystals, our DFT code's and VASP's mean charges of an element differed by 0.01 e in the median, and by about 0.3 e at most, in perchlorates, where our DFT code's match a calculation with all the electrons."}, "notes": ["Sites are numbered by element in the order of the structure's list, and are given only where an element's atoms differ by 0.05 e or more.", "A Bader charge is not an oxidation state: in a salt it's usually smaller, and in an alloy it also counts how the atoms share the space.", "Our own script averages the atoms' charges, and gives any maximum of the density on a bond between two like atoms of a non-metal or metalloid to those atoms.", "Electrons between the atoms, as in an electride, count as an atom's unless the density has a maximum there."], "values": {"mean_charges_e": {"Ca": 1.38, "Ag": -0.68, "In": -0.23}, "charges_of_unlike_sites_e": {"In1": -0.32, "In2": -0.08, "In3": -0.3}, "mean_basin_volumes_Å3": {"Ca": 16.0, "Ag": 23.5, "In": 28.3}}, "structure": {"cell": {"a": 7.394, "b": 4.561, "c": 7.65, "beta": 105.34}, "sites": [["Ca", "2e", 0.2023, 0.25, 0.1812], ["Ag", "2e", 0.4679, 0.25, 0.7452], ["In", "2e", 0.0721, 0.25, 0.672], ["In", "2e", 0.6688, 0.25, 0.4801], ["In", "2e", 0.7022, 0.25, 0.0959]], "relaxed_in": "r²SCAN", "starting_structure": "a calculated one from the Alexandria database"}, "ground_state": {"method": "r²SCAN", "program": "our DFT code", "energy_above_hull_meV_per_atom": 52, "magnetic_order": "none"}, "run_times": {"this_property": ["Our DFT code, r²SCAN single point with Bader charges (10 atoms, 336 k-points): 9 s on 16 vCPUs (AMD EPYC)."]}}